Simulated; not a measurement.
{"formula": "Ga(SeH)Se", "space_group": "Pna2_1", "property": "effective masses", "method": {"name": "r²SCAN without spin–orbit coupling or phonons, as the bare bands' conductivity masses, averaged over each edge's carriers at 300 K", "program": "The DFT code and BoltzTraP2 26.3.1", "known_error": "In our tests against HSE06 with spin–orbit coupling, r²SCAN's mean masses were 8% off for the electrons of 12 semiconductors and 13% off for the holes of nine, which were mostly too light."}, "notes": ["A carrier's mass is the harmonic mean over directions.", "The distance to the next band is the least at one k-point, among the states within 0.1 eV of the edge.", "The remaining notes are on the crystal's structure and ground state.", "The gap in r²SCAN is typically 20 to 30% too narrow, by our tests."], "structure": {"cell": {"a": 6.831, "b": 8.346, "c": 6.346}, "sites": [["Ga", "4a", 0.0586, 0.1125, 0], ["H", "4a", 0.1288, 0.6844, 0.1639], ["Se", "4a", 0.0761, 0.1267, 0.3713], ["Se", "4a", 0.0901, 0.6306, 0.382]], "relaxed_in": "r²SCAN", "starting_structure": "a calculated one from the Alexandria database"}, "values": {"electron_mass_mₑ": 0.37, "electron_masses_by_direction_mₑ": {"along b": 0.33, "along a": 0.33, "along c": 0.47}, "electron_density_of_states_mass_mₑ": 0.4, "effective_density_of_conduction_states_at_300_K_per_cm3": 6.4e+18, "conduction_bottom_at": "Γ", "distance_to_the_next_conduction_band_eV": 0.0, "hole_mass_mₑ": 0.95, "hole_masses_by_direction_mₑ": {"along a": 0.42, "along b": 2.2, "along c": 2.9}, "hole_density_of_states_mass_mₑ": 1.3, "effective_density_of_valence_states_at_300_K_per_cm3": 3.8e+19, "valence_top_at": "Γ", "distance_to_the_next_valence_band_eV": 0.12}, "ground_state": {"method": "r²SCAN", "program": "dft", "energy_above_hull_meV_per_atom": 13, "magnetic_order": "none"}, "run_times": {"this_property": ["r²SCAN single point with band energies, 6 runs (16 atoms, 36 k-points): from 15 s (bands at 36 k-points) to 72 s (bands at 320 k-points) on 16 vCPUs (Intel Xeon), summing to 4.2 min.", "BoltzTraP2, band interpolation and Boltzmann transport (16 atoms, 4 bands, 548 irreducible k-points): 11 s on 4 vCPUs (AMD EPYC).", "Together these used 67 vCPU-minutes."]}}